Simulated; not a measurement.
{"title": "The residual resistivity of TiN (rock salt) with vacancies on sites of N, 5.8 for each 100 of all its sites, which is 12% of its N sites", "composition, at.%": {"Ti": 53.1, "N": 46.9}, "the perfect crystal": "TiN (rock salt), Fm-3m (225)", "series": ["The residual resistivity of TiN (rock salt) with vacancies on sites of N", "The residual resistivity of TiN (rock salt) with defects, about 6 for each 100 of all the crystal's sites", "The residual resistivity of nitrides with vacancies on sites of N, about 6 for each 100 of all the crystal's sites"], "method": "The Kubo–Greenwood formula, summed by our own script on the levels and velocities of plane-wave PAW DFT in VASP 6.6.1, in r²SCAN, PBEsol and LDA, all on structures that PBEsol relaxed at 520 eV on 2×2×2 k-points. Each method has one self-consistent run on each cell, on 8 other inequivalent k-points, at 400 eV, with a Gaussian smearing of 0.1 eV and the PBE PAW datasets N and Ti_pv. The runs have no spin, and no moments were tried. A periodic cell conducts perfectly by itself, so each one's conductivity, as a mean over directions, was summed with an added scattering rate η of 0.1 to 0.5 eV (a Lorentzian's half width), and fitted to 1/(ρ + aη) + cη. The result is the cells' mean ρ, and the extrapolation is our own. The atoms are at rest, so it leaves out phonons, as well as grain boundaries, surfaces, spin–orbit coupling and localisation beyond the cell.", "structures found by": "Three supercells of different shapes each had 104 Ti and 104 N sites. In each, 12 random N atoms were taken out. Each cell was shaken and relaxed on the learned potential PET-MAD, and PBEsol then relaxed its atoms and its cell. The disorder is frozen in, and wasn't annealed. We didn't calculate whether the crystal would hold so much, or would hold it in this form, so a real film may instead have other defects, clusters or a second phase.", "our tests": "We compared about 680 of our results with about 3 defects for each 100 sites, in PBEsol, with the dilute limit by another method and program, which they needn't match exactly. In hosts with ample carriers, about 530 defects with no spin gave a median of 0.99 times that limit, with four fifths between 0.78 and 1.22 times, and all between 0.3 and 2.5. Another 70 weak scatterers, whose limit is under 5 µΩ·cm, gave 0.8 to 2.3 times, and 34 that were run with spin 0.2 to 1.9. In semimetals and other hosts with few carriers, 46 gave 0.1 to 3.3 times. That leaves out the cases that we call unresolved and ten whose guests lay in another place, and no larger amount was compared. The functionals share these errors, so their spread is no bound on them.", "lab check": "This method narrowly passed its lab check on crystals. r²SCAN (or PBEsol, for three with moments) was off by a factor of 1.32 on average, where our limit for passing is 1.35, against the measured residual resistivities of 21 crystals with 2 to 26% of vacancies or solutes. It gave 0.6 to 1.3 times the measured value, but 3.5 times for one nitride whose perfect crystal is unstable. It put in the right order all ten pairs that differ only in amount, and whose measured values differ by over 20%. None had interstitials or exchanged atoms, and none was of NiAl, TiN, Ru, Mo, Rh or Ir.", "results": {"r²SCAN": {"the residual resistivity, in µΩ·cm": 78.1, "the same from each cell alone, µΩ·cm": [80.1, 82.8, 71.3], "the same from η of 0.2 to 0.6 eV, µΩ·cm": 79.4, "the same for the perfect crystal, which should give zero, µΩ·cm": 0.2, "states at the Fermi level, per eV and atom": 0.41, "the perfect crystal's states there": 0.41}, "PBEsol": {"the residual resistivity, in µΩ·cm": 77.8, "the same from each cell alone, µΩ·cm": [79.9, 82.9, 70.4], "the same from η of 0.2 to 0.6 eV, µΩ·cm": 79.1, "the same for the perfect crystal, which should give zero, µΩ·cm": 0.2, "states at the Fermi level, per eV and atom": 0.42, "the perfect crystal's states there": 0.42}, "LDA": {"the residual resistivity, in µΩ·cm": 77.8, "the same from each cell alone, µΩ·cm": [79.9, 83.0, 70.5], "the same from η of 0.2 to 0.6 eV, µΩ·cm": 79.1, "the same for the perfect crystal, which should give zero, µΩ·cm": 0.2, "states at the Fermi level, per eV and atom": 0.42, "the perfect crystal's states there": 0.42}}, "the methods' range, as % of their mean": 0, "the resistivity over the number of defects for each 100 of all the sites, µΩ·cm": {"r²SCAN": 14, "PBEsol": 13, "LDA": 13}, "each element's rough share of the states at the Fermi level within the atoms' spheres, in r²SCAN, %": {"Ti": 91, "N": 9}, "the relaxed cells, in PBEsol": {"density, g/cm³": 5.38, "the perfect crystal's density, g/cm³": 5.51, "swelling over the perfect crystal with as many sites, % by volume (unsure by 0.5 points or more)": -0.3, "the largest principal strain of any cell against the perfect crystal, at equal volumes, % (unsure by up to 2 points)": 0.2, "rms move of the atoms from their sites, Å": 0.05, "shortest and typical distance from an atom of the first element to the nearest of the second, Å": {"N–N": [2.94, 2.96], "N–Ti": [2.0, 2.05], "Ti–Ti": [2.82, 2.89]}}, "the first cell": {"vectors, Å": [[6.305, -8.409, 6.312], [-10.507, -6.305, 0.0], [4.206, -6.311, -10.528]], "atoms, Å": [["N", -2.09, -16.84, -4.23], ["N", -2.09, -8.4, -8.43], ["N", 8.41, -12.62, -2.1], ["N", 0.01, -16.84, -2.11], ["N", 2.1, -10.51, -6.32], ["N", 4.21, -8.41, -6.31], ["N", -4.2, -12.62, -6.32], ["N", 0.0, -14.72, -4.22], ["N", 2.11, -12.62, -4.22], ["N", 4.21, -10.51, -4.2], ["N", -4.2, -14.71, -4.23], ["N", 2.1, -14.72, -2.1], ["N", 4.21, -12.62, -2.11], ["N", 6.31, -10.51, -2.11], ["N", -2.1, -14.72, -2.1], ["N", -4.21, -8.42, -6.31], ["N", 4.22, -14.72, -0.03], ["N", 6.29, -12.62, -0.01], ["N", -2.09, -16.83, -0.01], ["N", -2.1, -10.51, -6.32], ["N", 0.0, -8.4, -6.33], ["N", 2.1, -6.31, -6.34], ["N", -2.11, -12.62, -4.22], ["N", 0.0, -10.52, -4.22], ["N", 2.11, -8.4, -4.21], ["N", 4.21, -6.3, -4.21], ["N", -4.21, -10.51, -4.23], ["N", 0.0, -12.61, -2.11], ["N", 2.09, -10.51, -2.1], ["N", 4.19, -8.41, -2.11], ["N", -4.19, -12.61, -2.1], ["N", 0.0, -14.72, -0.01], ["N", 2.1, -12.6, 0.0], ["N", 4.2, -10.51, 0.0], ["N", -4.21, -14.71, 0.0], ["N", -4.2, -6.31, -4.2], ["N", 4.21, -12.62, 2.12], ["N", 6.3, -10.51, 2.11], ["N", -2.11, -14.72, 2.09], ["N", -2.1, -8.4, -4.2], ["N", 0.0, -6.31, -4.2], ["N", 2.11, -4.21, -4.22], ["N", -6.3, -8.42, -4.21], ["N", -2.09, -10.5, -2.09], ["N", 0.0, -8.39, -2.12], ["N", -6.31, -10.52, -2.09], ["N", -2.09, -12.6, 0.0], ["N", 2.07, -8.39, 0.01], ["N", 4.2, -6.3, 0.0], ["N", -4.19, -10.5, 0.0], ["N", 0.0, -12.61, 2.09], ["N", 2.08, -10.5, 2.1], ["N", 4.2, -8.41, 2.11], ["N", -4.2, -12.61, 2.11], ["N", -6.3, -6.31, -2.09], ["N", 2.11, -12.63, 4.21], ["N", -4.21, -14.71, 4.21], ["N", -4.19, -8.38, -2.1], ["N", 0.0, -4.22, -2.1], ["N", -8.41, -8.41, -2.11], ["N", -2.07, -8.39, 0.0], ["N", 2.09, -4.23, 0.0], ["N", -6.29, -8.4, -0.01], ["N", -2.08, -10.5, 2.1], ["N", 2.09, -6.31, 2.11], ["N", -6.3, -10.5, 2.12], ["N", -2.11, -12.61, 4.21], ["N", 0.01, -10.51, 4.2], ["N", 2.11, -8.42, 4.19], ["N", 0.0, -16.84, -6.31], ["N", -6.29, -4.22, 0.0], ["N", 6.31, -16.82, -4.21], ["N", 8.42, -14.72, -4.22], ["N", -2.1, -4.23, -0.01], ["N", 0.0, -2.1, -0.01], ["N", -8.42, -6.3, 0.0], ["N", -4.21, -8.4, 2.11], ["N", -2.09, -6.31, 2.1], ["N", 0.01, -4.21, 2.1], ["N", -4.18, -14.72, -8.4], ["N", 2.12, -14.73, -6.33], ["N", 4.21, -12.61, -6.32], ["N", 6.33, -10.51, -6.32], ["N", 2.1, -16.83, -4.22], ["N", 4.22, -14.72, -4.19], ["N", 6.31, -12.63, -4.21], ["N", -2.1, -12.63, -8.42], ["N", 0.01, -10.53, -8.43], ["N", 2.09, -8.41, -8.42], ["N", 4.22, -6.3, -8.43], ["N", -4.22, -10.52, -8.42], ["N", 0.01, -12.62, -6.31], ["Ti", 6.23, -12.62, -6.33], ["Ti", 2.18, -18.91, -4.21], ["Ti", 4.22, -16.82, -4.21], ["Ti", 6.35, -14.72, -4.32], ["Ti", 8.33, -12.63, -4.14], ["Ti", 0.0, -12.62, -8.33], ["Ti", 2.11, -10.55, -8.46], ["Ti", 4.21, -8.43, -8.43], ["Ti", -2.09, -16.85, -6.31], ["Ti", 0.09, -14.72, -6.32], ["Ti", 2.12, -12.62, -6.34], ["Ti", 4.22, -10.51, -6.3], ["Ti", -0.03, -16.75, -4.25], ["Ti", 2.1, -14.74, -4.21], ["Ti", 4.23, -12.63, -4.21], ["Ti", 6.34, -10.52, -4.24], ["Ti", 0.0, -18.92, -2.11], ["Ti", 2.09, -16.86, -2.11], ["Ti", 4.12, -14.71, -2.11], ["Ti", 6.3, -12.53, -2.12], ["Ti", -4.22, -12.59, -8.41], ["Ti", -2.1, -10.53, -8.44], ["Ti", 0.0, -8.51, -8.43], ["Ti", 2.2, -6.28, -8.42], ["Ti", -4.26, -14.71, -6.32], ["Ti", -2.1, -12.55, -6.33], ["Ti", 0.0, -10.51, -6.31], ["Ti", 2.1, -8.4, -6.34], ["Ti", 4.21, -6.37, -6.3], ["Ti", -2.1, -14.72, -4.13], ["Ti", 0.0, -12.64, -4.22], ["Ti", 2.1, -10.5, -4.2], ["Ti", 4.2, -8.38, -4.2], ["Ti", -2.07, -16.86, -2.12], ["Ti", 0.01, -14.72, -2.13], ["Ti", 2.1, -12.58, -2.1], ["Ti", 4.18, -10.51, -2.1], ["Ti", 0.0, -16.73, 0.01], ["Ti", 2.12, -14.72, 0.01], ["Ti", 4.2, -12.63, 0.0], ["Ti", 6.32, -10.51, 0.02], ["Ti", -4.14, -10.51, -6.31], ["Ti", -2.1, -8.41, -6.33], ["Ti", 0.01, -6.31, -6.23], ["Ti", 2.02, -4.22, -6.32], ["Ti", -4.21, -12.61, -4.24], ["Ti", -2.1, -10.51, -4.2], ["Ti", 0.0, -8.39, -4.19], ["Ti", 2.13, -6.3, -4.3], ["Ti", -4.21, -14.74, -2.13], ["Ti", -2.1, -12.59, -2.11], ["Ti", 0.01, -10.51, -2.19], ["Ti", 2.09, -8.48, -2.09], ["Ti", 4.29, -6.31, -2.12], ["Ti", -2.11, -14.72, -0.01], ["Ti", 0.0, -12.72, -0.01], ["Ti", 2.14, -10.49, 0.01], ["Ti", 4.16, -8.39, -0.01], ["Ti", -2.1, -16.84, 2.08], ["Ti", 0.0, -14.71, 2.12], ["Ti", 2.11, -12.6, 2.12], ["Ti", 4.19, -10.52, 2.04], ["Ti", -6.32, -10.53, -4.11], ["Ti", -4.2, -8.42, -4.2], ["Ti", -2.12, -6.31, -4.31], ["Ti", 0.0, -4.21, -4.18], ["Ti", -4.2, -10.48, -2.13], ["Ti", -2.09, -8.47, -2.07], ["Ti", 0.01, -6.3, -2.18], ["Ti", 2.09, -4.15, -2.11], ["Ti", -4.19, -12.62, 0.03], ["Ti", -2.14, -10.48, 0.01], ["Ti", 0.01, -8.35, -0.09], ["Ti", 2.15, -6.31, 0.07], ["Ti", -4.23, -14.71, 2.14], ["Ti", -2.09, -12.6, 2.08], ["Ti", 0.0, -10.58, 2.15], ["Ti", 2.18, -8.41, 2.12], ["Ti", 4.19, -6.3, 2.03], ["Ti", -2.11, -14.7, 4.2], ["Ti", 0.0, -12.62, 4.21], ["Ti", 2.04, -10.52, 4.2], ["Ti", 4.21, -8.37, 4.23], ["Ti", -6.3, -8.4, -2.11], ["Ti", -4.27, -6.32, -2.17], ["Ti", -2.09, -4.26, -2.08], ["Ti", 0.06, -2.11, -2.13], ["Ti", -6.32, -10.51, -0.01], ["Ti", -4.18, -8.46, 0.0], ["Ti", -2.07, -6.32, 0.07], ["Ti", -0.01, -4.13, -0.04], ["Ti", -4.19, -10.5, 2.14], ["Ti", -2.17, -8.39, 2.06], ["Ti", 0.0, -6.23, 2.17], ["Ti", 2.11, -4.23, 2.11], ["Ti", -4.14, -12.61, 4.12], ["Ti", -2.1, -10.52, 4.2], ["Ti", -0.01, -8.4, 4.31], ["Ti", -8.4, -8.43, 0.03], ["Ti", -6.39, -6.31, 0.02], ["Ti", -4.18, -4.14, -0.03], ["Ti", -2.12, -2.1, 0.08], ["Ti", -0.03, -0.07, -0.04], ["Ti", -6.29, -8.39, 2.03]]}, "run_times": ["relaxations with the learned potential PET-MAD, and not DFT, 4 runs (196 to 208 atoms): 31 to 79 s each on 4 vCPUs (AMD EPYC).", "PBEsol relaxation, in VASP, 4 runs (196 to 208 atoms): 1,105 to 3,039 s each on 32 vCPUs (AMD EPYC).", "r²SCAN single point with optical matrix elements, in VASP, 6 runs (196 to 208 atoms): 2,061 to 3,142 s each on 32 vCPUs (AMD EPYC).", "PBEsol single point with optical matrix elements, in VASP, 6 runs (196 to 208 atoms): 1,617 to 2,740 s each on 32 vCPUs (AMD EPYC).", "LDA single point with optical matrix elements, in VASP, 6 runs (196 to 208 atoms): 1,297 to 1,770 s each on 32 vCPUs (AMD EPYC, Intel Xeon)."]}